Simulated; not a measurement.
{"material": "Hf0.5Zr0.5O2 with Ge on 6.25% of the cation sites, as a (111) film at -1% biaxial strain", "wanted": "its permittivity, stiffness and piezoelectric constants", "series": ["Hf0.5Zr0.5O2 with 2 X on cation sites, in a cell of 32 formula units, as a (111) film at -1% strain: the element X changes", "Hf0.5Zr0.5O2 with 2 Ge on cation sites, in a cell of 32 formula units, as a (111) film: the strain changes", "Fluorite oxides with 2 Ge on cation sites, in a cell of 32 formula units, as a (111) film at -1% strain: the host changes"], "method": "Plane-wave PAW DFT in our DFT code, at 0 K, in a neutral periodic cell of 32 formula units, Hf15Zr15Ge2O64, with a smooth cutoff centred at 570 eV (510 in HSE06). Structures were searched with the learned potential PET-MAD, and relaxed on the forces of r²SCAN+rVV10. The cations are in one fixed quasi-random arrangement. The search for the tetragonal phase leans against forms in which Hf and Zr lose their eighth bond, so such a form can lie lower. The film is a bulk cell with no surfaces, whose plane is held at this strain from the same composition's stress-free polar phase (positive is tensile). It can stretch and shear out of that plane. The other phases are clamped to that plane, each in the lowest of the orientations that fit it best. One that wasn't found may last in an orientation that fits less well. Values in r²SCAN, PBEsol and LDA are each relaxed again in that functional, on its own lattice. Gaps are between the last filled and the first empty level on four k-points that include Γ, after a search for lower electronic states, and HSE06's are on the r²SCAN+rVV10 structures. Optical permittivities and Born charges are by perturbation theory, on k-points that our DFT code refines. The ions' harmonic response, the stiffness and the Berry phases are by finite differences on the k-point (¼, ¼, ¼).", "definitions": "Permittivities are relative and at fixed strain, stiffnesses are at fixed field, and piezoelectric constants are the proper ones. All are those of one domain, with no part from moving walls, hopping defects or a change of phase. Axes 1, 2 and 3 are x, y and z, which lie along or near each cell's a, b and c. In the polar phase a is the long axis, and c points along the polarisation as counted from the fluorite structure. The tetragonal phase has a cell like the fluorite's, and its fourfold axis is that of its largest shift, which is usually a. d33f is along the normal of the film, with the plane across it clamped. A mean is a third of the trace. Stiffnesses are the slopes of the stress in the strained state, and C13 is that of σ3. The effective polar frequency is that at which one vibration with all the Born charges' strength would give the ions' part of the permittivity. The shifts are means along axis 3, for a field or a strain along it, and linearity is tested only there. Coordinations are Hoppe's effective ones.", "known_errors": ["Mean errors of r²SCAN+rVV10 against measurements at room temperature, with marks that were set beforehand: monoclinic and polar fluorites' static permittivity, 17% on 4 values (mark 25%); bulk yttria-stabilised zirconia's static permittivity, 21% on 4 values (mark 20%) and 44% on 1 change with doping, which misses; doped tetragonal and cubic films' static permittivity, 41% on 6 values (mark 25%), which misses; yttria-stabilised zirconia's optical permittivity, 9% on 1 value (mark 10%).", "For HfO2 and its alloys alone, the sizes were off by these amounts: static permittivity −31 to +145% (8 values).", "For ZrO2 and its alloys alone, the sizes were off by these amounts: static permittivity −11 to +27% (6 values); optical permittivity +9% (1 value).", "Laboratories differ by up to about half on these permittivities. Stiffnesses, piezoelectric constants, strained films and uncompensated vacancies weren't checked against measurements.", "Against denser k-meshes, in one or two doped cells, the semilocal permittivities, stiffnesses and e33 moved by 0.2% at most, and the shears' e by under 2%, but the one k-point splits tetragonal HfO2's two equal principal values by up to 6%.", "In 16 polar cells VASP, along our DFT code's patterns of shifts, differed on average by 2.9% in the ions' part of ε33, 3.7% in e33 and 0.6% in C33.", "In 3 doped hafnias, the standard deviation between two or three quasi-random arrangements was 0 to 2% in the monoclinic phase's mean static permittivity, 1 to 5% in the polar one's, 18 to 39% in the tetragonal one's and 7 to 43% in e33.", "In 5 doped zirconias, the standard deviation between two or three quasi-random arrangements was 0 to 1% in the monoclinic phase's mean static permittivity, 1 to 10% in the polar one's, 2 to 7% in the tetragonal one's and 3 to 32% in e33."], "doubts": ["Some of these results are doubtful; see the notes after them."], "phases": {"polar orthorhombic (Pca2₁)": {"mean_static_permittivity": {"r²SCAN+rVV10": 23.7, "r²SCAN": 24.8, "PBEsol": 24.8, "LDA": 23.0}, "static_permittivity_normal_to_the_film": {"r²SCAN+rVV10": 25.5, "r²SCAN": 26.6, "PBEsol": 26.7, "LDA": 24.4}, "static_permittivity_11_22_33": {"r²SCAN+rVV10": [19.1, 25.5, 26.4], "r²SCAN": [19.5, 27.1, 27.7], "PBEsol": [20.3, 27.0, 27.0], "LDA": [19.3, 24.8, 25.0]}, "mean_optical_permittivity": {"r²SCAN+rVV10": 4.85, "r²SCAN": 4.82, "PBEsol": 5.29, "LDA": 5.29}, "e33_C_per_m2": {"r²SCAN+rVV10": -2.02, "r²SCAN": -1.9, "PBEsol": -1.91, "LDA": -2.07}, "e31_C_per_m2": {"r²SCAN+rVV10": -2.32, "r²SCAN": -2.59, "PBEsol": -2.2, "LDA": -1.75}, "e32_C_per_m2": {"r²SCAN+rVV10": -2.02, "r²SCAN": -1.95, "PBEsol": -1.95, "LDA": -1.88}, "e15_C_per_m2": {"r²SCAN+rVV10": -0.41, "r²SCAN": -0.48, "PBEsol": -0.39, "LDA": -0.28}, "e24_C_per_m2": {"r²SCAN+rVV10": 0.88, "r²SCAN": 0.88, "PBEsol": 0.9, "LDA": 0.91}, "d33f_pm_per_V": {"r²SCAN+rVV10": -5.6, "r²SCAN": -7.14, "PBEsol": -5.27, "LDA": -3.35}, "C11_C22_C33_GPa": {"r²SCAN+rVV10": [341, 390, 392], "r²SCAN": [311, 389, 393], "PBEsol": [333, 375, 377], "LDA": [382, 395, 389]}, "C23_C13_C12_GPa": {"r²SCAN+rVV10": [135, 106, 134], "r²SCAN": [136, 95, 124], "PBEsol": [132, 108, 133], "LDA": [140, 127, 157]}, "C44_C55_C66_GPa": {"r²SCAN+rVV10": [86, 75, 118], "r²SCAN": [84, 63, 109], "PBEsol": [81, 72, 113], "LDA": [86, 86, 126]}, "gap_eV": {"r²SCAN+rVV10": 4.42, "r²SCAN": 4.45, "PBEsol": 3.74, "LDA": 3.75, "HSE06": 5.57}, "lattice_constants_A": {"r²SCAN+rVV10": [5.261, 4.993, 5.03], "r²SCAN": [5.286, 5.006, 5.046], "PBEsol": [5.25, 4.99, 5.024], "LDA": [5.197, 4.952, 4.981]}, "what_explains_them_in_r²SCAN+rVV10": {"angles_deg": [89.4, 89.3, 89.3], "volume_per_cation_site_A3": 33.03, "density_g_per_cm3": 8.193, "by_element": {"Ge": {"coordination": 5.5, "bond_A": 1.911, "bader_charge_e": 2.52, "mean_born_charge_e": 4.43, "shift_against_O_pm_per_MV_per_cm": 0.57, "shift_against_O_pm_per_percent_of_strain": -0.53}, "Hf": {"coordination": 6.5, "bond_A": 2.114, "bader_charge_e": 2.73, "mean_born_charge_e": 5.23, "shift_against_O_pm_per_MV_per_cm": 0.91, "shift_against_O_pm_per_percent_of_strain": -1.35}, "Zr": {"coordination": 6.6, "bond_A": 2.131, "bader_charge_e": 2.69, "mean_born_charge_e": 5.31, "shift_against_O_pm_per_MV_per_cm": 0.93, "shift_against_O_pm_per_percent_of_strain": -1.45}, "O": {"coordination": 3.2, "bond_A": 2.104, "bader_charge_e": -1.35, "mean_born_charge_e": -2.61}}, "mean_stress_in_the_plane_GPa": -4.2, "anions'_mean_polar_shift_A": 0.25, "effective_polar_frequency_per_cm": 303, "ions'_part_of_the_permittivity_33": {"linear": 21.6, "between fields of ±1 MV/cm": 21.6}, "with_the_ions_clamped": {"e33_C_per_m2": 0.59, "C33_GPa": 458}, "ions'_part_of_e33_C_per_m2": {"linear": -2.61, "between strains of ±0.5%": -2.61}}}, "tetragonal (P4₂/nmc)": {"orientation": "It has its fourfold axis at about 55° to the film's normal.", "mean_static_permittivity": {"r²SCAN+rVV10": 33.8, "r²SCAN": 30.0, "PBEsol": 35.6, "LDA": 34.6}, "static_permittivity_normal_to_the_film": {"r²SCAN+rVV10": 33.3, "r²SCAN": 28.3, "PBEsol": 34.0, "LDA": 37.1}, "static_permittivity's_principal_values": {"r²SCAN+rVV10": [19.0, 33.5, 49.0], "r²SCAN": [19.0, 30.7, 40.4], "PBEsol": [20.3, 35.0, 51.6], "LDA": [19.4, 38.3, 46.0]}, "mean_optical_permittivity": {"r²SCAN+rVV10": 4.82, "r²SCAN": 4.79, "PBEsol": 5.24, "LDA": 5.27}, "gap_eV": {"r²SCAN+rVV10": 4.76, "r²SCAN": 4.76, "PBEsol": 4.21, "LDA": 4.22, "HSE06": 5.93}, "lattice_constants_A": {"r²SCAN+rVV10": [5.089, 5.063, 5.217], "r²SCAN": [5.107, 5.076, 5.246], "PBEsol": [5.085, 5.06, 5.211], "LDA": [5.037, 5.018, 5.144]}, "share_of_Hf_and_Zr_with_eight_bonds_of_those_that_vacancies_allow": {"r²SCAN+rVV10": 0.53, "r²SCAN": 0.43, "PBEsol": 0.5, "LDA": 0.57}, "what_explains_them_in_r²SCAN+rVV10": {"angles_deg": [86.6, 89.1, 90.5], "volume_per_cation_site_A3": 33.54, "density_g_per_cm3": 8.069, "by_element": {"Ge": {"coordination": 4.0, "bond_A": 1.785, "bader_charge_e": 2.51, "mean_born_charge_e": 3.96, "shift_against_O_pm_per_MV_per_cm": 0.57}, "Hf": {"coordination": 6.3, "bond_A": 2.116, "bader_charge_e": 2.73, "mean_born_charge_e": 5.24, "shift_against_O_pm_per_MV_per_cm": 0.54}, "Zr": {"coordination": 6.6, "bond_A": 2.148, "bader_charge_e": 2.7, "mean_born_charge_e": 5.32, "shift_against_O_pm_per_MV_per_cm": 0.68}, "O": {"coordination": 3.1, "bond_A": 2.099, "bader_charge_e": -1.35, "mean_born_charge_e": -2.6}}, "mean_stress_in_the_plane_GPa": 0.6, "anions'_mean_tetragonal_shift_along_a_b_c_A": [0.01, 0.03, 0.32], "effective_polar_frequency_per_cm": 240, "ions'_part_of_the_permittivity_33": {"linear": 15.4, "between fields of ±1 MV/cm": 15.5}}}, "monoclinic (P2₁/c)": {"orientation": "It has its long axis (when stress-free) at about 55° to the film's normal, its twofold axis at about 55° to the film's normal and the normal within its acute angle.", "mean_static_permittivity": {"r²SCAN+rVV10": 23.1, "r²SCAN": 23.2, "PBEsol": 23.4, "LDA": 22.1}, "static_permittivity_normal_to_the_film": {"r²SCAN+rVV10": 21.6, "r²SCAN": 21.1, "PBEsol": 22.2, "LDA": 21.1}, "static_permittivity's_principal_values": {"r²SCAN+rVV10": [16.2, 22.9, 30.2], "r²SCAN": [16.3, 23.0, 30.4], "PBEsol": [16.9, 23.2, 30.1], "LDA": [16.3, 21.8, 28.3]}, "mean_optical_permittivity": {"r²SCAN+rVV10": 4.69, "r²SCAN": 4.67, "PBEsol": 5.1, "LDA": 5.11}, "gap_eV": {"r²SCAN+rVV10": 4.53, "r²SCAN": 4.49, "PBEsol": 3.83, "LDA": 3.91, "HSE06": 5.66}, "lattice_constants_A": {"r²SCAN+rVV10": [5.044, 5.148, 5.364], "r²SCAN": [5.059, 5.161, 5.387], "PBEsol": [5.042, 5.145, 5.361], "LDA": [4.998, 5.106, 5.306]}, "what_explains_them_in_r²SCAN+rVV10": {"angles_deg": [84.2, 88.0, 90.0], "volume_per_cation_site_A3": 34.62, "density_g_per_cm3": 7.816, "by_element": {"Ge": {"coordination": 5.5, "bond_A": 1.911, "bader_charge_e": 2.53, "mean_born_charge_e": 4.41, "shift_against_O_pm_per_MV_per_cm": 0.65}, "Hf": {"coordination": 6.3, "bond_A": 2.115, "bader_charge_e": 2.73, "mean_born_charge_e": 5.19, "shift_against_O_pm_per_MV_per_cm": 0.46}, "Zr": {"coordination": 6.2, "bond_A": 2.118, "bader_charge_e": 2.69, "mean_born_charge_e": 5.29, "shift_against_O_pm_per_MV_per_cm": 0.51}, "O": {"coordination": 3.1, "bond_A": 2.101, "bader_charge_e": -1.35, "mean_born_charge_e": -2.6}}, "mean_stress_in_the_plane_GPa": 0.9, "effective_polar_frequency_per_cm": 301, "ions'_part_of_the_permittivity_33": {"linear": 12.5, "between fields of ±1 MV/cm": 12.6}}}}, "changes": {"from": "Hf0.5Zr0.5O2 with Ge on 6.25% of the cation sites, as a (111) film at 0% biaxial strain", "the polar phase's static permittivity normal to the film": {"r²SCAN+rVV10": 0.5, "r²SCAN": 0.2, "PBEsol": 0.6, "LDA": 0.3, "methods_agree_on_the_sign": "too close to tell"}, "the polar phase's e33, in C/m²": {"r²SCAN+rVV10": -0.17, "r²SCAN": -0.07, "PBEsol": -0.17, "LDA": -0.23, "methods_agree_on_the_sign": "yes"}, "the polar phase's d33 with its plane clamped, in pm/V": {"r²SCAN+rVV10": -1.69, "r²SCAN": -2.03, "PBEsol": -1.63, "LDA": -0.91, "methods_agree_on_the_sign": "yes"}, "the tetragonal phase's static permittivity normal to the film, with its fourfold axis at about 55° to the film's normal": {"r²SCAN+rVV10": -16.0, "r²SCAN": -14.5, "PBEsol": -12.7, "LDA": -1.1, "methods_agree_on_the_sign": "yes", "note": "In at least one method the other case's tetragonal cell is far from its pure phase."}, "the monoclinic phase's static permittivity normal to the film, with its long axis (when stress-free) at about 55° to the film's normal, its twofold axis at about 55° to the film's normal and the normal within its acute angle": {"r²SCAN+rVV10": -1.1, "r²SCAN": -2.8, "PBEsol": -0.6, "LDA": -0.4, "methods_agree_on_the_sign": "yes", "note": "In at least one method the other case's monoclinic cell is far from its pure phase."}}, "r²SCAN+rVV10_structure_of_the_polar_phase": {"cell_A": [[10.522, 0.051, 0.059], [0.072, 9.986, 0.059], [0.072, 0.051, 10.059]], "fractional_positions": {"Ge": "0.9711 0.0062 0.9906; 0.7806 0.5004 0.7328", "Hf": "0.9833 0.9913 0.5012; 0.0215 0.7629 0.2492; 0.9910 0.4968 0.4967; 0.0126 0.2579 0.7465; 0.7349 0.7602 0.4969; 0.7376 0.2637 0.5080; 0.5123 0.7485 0.7465; 0.5204 0.7555 0.2505; 0.4789 0.4875 0.0051; 0.4833 0.4948 0.5017; 0.5126 0.2593 0.7539; 0.2720 0.9881 0.2519; 0.2353 0.7574 0.0035; 0.2327 0.7610 0.5045; 0.2305 0.2496 0.9990", "Zr": "0.0121 0.7646 0.7579; 0.9815 0.4927 0.9981; 0.0156 0.2529 0.2497; 0.7600 0.9895 0.7500; 0.7689 0.9942 0.2430; 0.7328 0.7453 0.9897; 0.7683 0.4891 0.2552; 0.7296 0.2635 0.9983; 0.4910 0.9908 0.9992; 0.4869 0.9917 0.5027; 0.5195 0.2585 0.2581; 0.2636 0.9909 0.7566; 0.2602 0.4919 0.7514; 0.2633 0.4879 0.2515; 0.2359 0.2555 0.5001", "O": "0.8593 0.8579 0.8737; 0.8826 0.8541 0.6216; 0.8669 0.8532 0.3689; 0.9143 0.8786 0.1168; 0.9249 0.5923 0.8146; 0.8166 0.5900 0.5723; 0.9352 0.5914 0.3220; 0.8200 0.5936 0.0791; 0.8430 0.3727 0.8630; 0.8890 0.3640 0.6237; 0.8697 0.3531 0.3764; 0.8849 0.3518 0.1194; 0.9309 0.0935 0.8301; 0.8211 0.0957 0.5792; 0.9340 0.0885 0.3249; 0.8204 0.0908 0.0621; 0.6099 0.8776 0.8690; 0.6345 0.8930 0.6225; 0.6174 0.8943 0.3715; 0.6491 0.8822 0.1203; 0.6830 0.6337 0.8120; 0.5663 0.6619 0.5655; 0.6851 0.6574 0.3233; 0.5661 0.6535 0.0695; 0.5922 0.3729 0.8923; 0.6489 0.4004 0.6469; 0.6192 0.3945 0.3876; 0.6341 0.3952 0.1335; 0.6753 0.1496 0.8279; 0.5696 0.1647 0.5725; 0.6899 0.1606 0.3276; 0.5737 0.1491 0.0859; 0.3616 0.8529 0.8767; 0.3834 0.8530 0.6278; 0.3689 0.8510 0.3774; 0.3992 0.8568 0.1256; 0.4279 0.5874 0.8240; 0.3183 0.5927 0.5738; 0.4351 0.5867 0.3197; 0.3138 0.5886 0.0750; 0.3526 0.3550 0.8768; 0.3879 0.3579 0.6272; 0.3676 0.3565 0.3791; 0.3843 0.3483 0.1274; 0.4309 0.0898 0.8227; 0.3178 0.0880 0.5740; 0.4349 0.0899 0.3254; 0.3193 0.0862 0.0701; 0.1007 0.9034 0.8978; 0.1317 0.8956 0.6348; 0.1176 0.8953 0.3830; 0.1596 0.8718 0.1443; 0.1770 0.6631 0.8255; 0.0677 0.6604 0.5766; 0.1821 0.6543 0.3318; 0.0664 0.6534 0.0736; 0.1039 0.3899 0.8718; 0.1363 0.3930 0.6227; 0.1156 0.3903 0.3733; 0.1339 0.3837 0.1219; 0.1809 0.1619 0.8169; 0.0656 0.1582 0.5713; 0.1854 0.1575 0.3191; 0.0646 0.1375 0.0671"}}, "notes_on_the_results": {"doubts": ["In every method the tetragonal cell has distorted with the cell's own period, and only 43 to 57% of the Hf and Zr that could have eight bonds keep them. That can halve its permittivity.", "In every method the monoclinic cell lies 26 to 32% of the way from the pure phase to the polar phase or the tetragonal phase, so its permittivity can be far from an undistorted one's."]}, "run_times": ["one phase's search with PET-MAD, and its r²SCAN+rVV10 relaxations in our DFT code, 3 runs (96 atoms): 207 to 269 s each on 4 vCPUs (AMD EPYC).", "one phase's search with PET-MAD, and its r²SCAN+rVV10 relaxations in our DFT code, 3 runs (96 atoms): 261 to 328 s each on 8 vCPUs (AMD EPYC).", "one phase's r²SCAN+rVV10 relaxations in our DFT code as a clamped film, with starts and steps from PET-MAD, 3 runs (96 atoms): 342 to 463 s each on 8 vCPUs (AMD EPYC, Intel Xeon).", "r²SCAN+rVV10 relaxations and responses to fields and strains, for 3 phases, in our DFT code (96 atoms): 6,785 s on 16 vCPUs (Intel Xeon).", "the phases relaxed again in r²SCAN, in our DFT code, with steps from PET-MAD (96 atoms): 222 s on 8 vCPUs (AMD EPYC).", "r²SCAN relaxations and responses to fields and strains, for 3 phases, in our DFT code (96 atoms): 3,937 s on 16 vCPUs (Intel Xeon).", "the phases relaxed again in PBEsol, in our DFT code, with steps from PET-MAD (96 atoms): 979 s on 8 vCPUs (Intel Xeon).", "PBEsol relaxations and responses to fields and strains, for 3 phases, in our DFT code (96 atoms): 1,345 s on 16 vCPUs (Intel Xeon 6975P-C).", "the phases relaxed again in LDA, in our DFT code, with steps from PET-MAD (96 atoms): 125 s on 8 vCPUs (AMD EPYC).", "LDA relaxations and responses to fields and strains, for 3 phases, in our DFT code (96 atoms): 3,316 s on 16 vCPUs (Intel Xeon).", "HSE06 single points in our DFT code, with a search for lower electronic states (96 atoms): 654 s on 16 vCPUs (AMD EPYC 9R45)."]}